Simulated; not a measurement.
{"formula": "RuAsP", "space_group": "Pmn2_1", "property": "point defect", "of": {"defect": "O on P's site"}, "method": {"name": "r²SCAN supercell at one k-point, searched from several starting structures in PBEsol, corrected for its size, and set against HSE06's band edges", "program": "VASP 6.6.1, with our DFT code for the band edges and the permittivity, and pydefect 0.10.1 for the correction"}, "notes": ["Charges from +1 to −3 were calculated, in a supercell of 48 atoms whose images lie 10.0 Å apart. There, at one mean-value k-point, away from Γ, VASP relaxed 20 defect structures with PBEsol, and then, with r²SCAN, the best at each charge that the defect held. A relaxation stops, often at its first step in the second functional, once it is predicted to gain under 4 meV more in the first or 8 meV in the second, and that gain is counted. One that runs out of steps may have up to 50 meV left. The size correction (after Kumagai and Oba) uses a static permittivity of 28 to 34 by axis.", "O₂ is taken as no richer than at 1000 K and 1 bar, and all else is at 0 K.", "Only the nearest neighbours are listed, so longer bonds may be left out."], "caution": "Some of these results are doubtful; see the notes after them.", "values": {"host_band_gap_eV": 1.0, "stable_charges": null, "transition_levels": [{"charges": "+1/0", "above_valence_band_eV": null, "below_conduction_band_eV": null}], "formation_energy_with_fermi_level_at_valence_band_top_eV": {"+1": 1.98, "0": null}, "formation_energy_with_fermi_level_in_mid_gap_eV": 2.48, "growth_for_these_energies": {"favours_the_defect": "most", "chemical_potentials_from_elements_at_0_K_eV": {"O": -2.64, "P": -0.81}, "in_equilibrium_with": ["the phases into which the crystal would decompose, in its place", "solid RuP₂ from the Materials Project", "solid P₂O₅ from the Materials Project", "solid RuP from the Materials Project"]}}, "structure": {"cell": {"a": 2.946, "b": 6.063, "c": 5.273}, "sites": [["Ru", "2a", 0, 0.236, 0], ["As", "2a", 0, 0.6229, 0.1542], ["P", "2a", 0, 0.8838, 0.8204]], "relaxed_in": "r²SCAN", "starting_structure": "a calculated one from the Open Quantum Materials Database"}, "ground_state": {"method": "r²SCAN", "program": "our DFT code", "energy_above_hull_meV_per_atom": 6, "magnetic_order": "none"}, "notes_on_the_results": {"notes": ["Aligned by the mean electrostatic potential, HSE06's valence-band top lies 0.41 eV below r²SCAN's, and its conduction-band bottom 0.10 eV above r²SCAN's, whose gap is 0.49 eV with the supercell's settings. Unless it is said below, a deep level stays put while those edges move, so its depth changes by that edge's shift.", "The level (+1/0) isn't settled: at a charge of 0, not every starting structure settled in the search for a distortion that traps its electron. Whatever that state's energy, the charges +1 and −1 cross 0.91 eV above the valence-band top and 0.09 eV below the conduction-band bottom, so the donor level is at least that deep.", "At a charge of +1, it has 1 As at 2.07 Å and 2 Ru at 2.19 Å, where P had 3 Ru at 2.35 Å and 1 As at 2.37 Å (of which 1 Ru is now 2.66 Å away), and lies 0.3 Å off the site. At a charge of −1, it has 1 As at 1.88 Å and 1 Ru at 2.38 Å, where P had 3 Ru at 2.35 Å and 1 As at 2.37 Å (of which 2 Ru are now 2.61 Å away), and lies 0.3 Å off the site.", "These energies put the crystal 6 meV per atom above its competing phases of other formulas, which is within the functional's error, so it is taken as level with them, which narrows the chemical potentials' range or fixes them.", "Not every starting structure settled in the search for a distortion that traps an electron at a charge of +1, so a lower state at a charge of 0 may have been missed.", "These further numbers aren't settled. A state at a charge of 0 isn't counted, since a carrier might trap itself more deeply. If it is counted, then by r²SCAN's own states, at +1, 0, −1, −2 and −3, (+1/0) lies 0.11 eV below the conduction-band bottom, and (0/−1) lies 0.07 eV below the conduction-band bottom.", "Whether a charge more negative than 0 is stable isn't known, since that turns on an energy that this method can't give.", "These numbers aren't settled, and are only for information. The charges that came out stable are +1 and −1. With the Fermi level at the valence-band top, the formation energy came out at 2.97 eV or less at a charge of 0, 3.80 eV at −1, 5.36 eV at −2 and 7.04 eV at −3. A bound isn't a run's energy, but that of the next charge with a weakly bound carrier added. Counted from the valence-band top, the runs put the level (+1/−1) at 0.91 eV.", "The remaining notes are on the crystal's structure and ground state.", "In r²SCAN, a gap as narrow as this crystal's is often half the real one, or less."], "on_the_method": {"known_error": "Twenty donors' levels were 0.15 eV from measured ones on average, but the seven deeper than 0.1 eV were 0.4 off and the worst 1.4; formation energies were 0.5 eV off for Schottky and Frenkel pairs, nearly all in halides, and a like calculation of neutral oxygen vacancies was 0.8 eV off."}}, "run_times": {"this_property": ["Our DFT code, r²SCAN single point (6 atoms, 108 k-points): 7 s on 4 vCPUs (Intel Xeon).", "Our DFT code, HSE06 single point with band energies (6 atoms, 225 k-points, bands at 7 k-points): 1.9 min on 16 vCPUs (Intel Xeon).", "Our DFT code, r²SCAN single point with band energies (6 atoms, 250 k-points, bands at 4 k-points): 13 s on 4 vCPUs (Intel Xeon).", "Our DFT code, r²SCAN DFPT Γ-point phonons, permittivity and Born charges with their ground state (6 atoms, 240 k-points, further k-points of its own for the field's response): 24 s on 16 vCPUs (AMD EPYC).", "pydefect, finite-size charge corrections, 22 runs: 2 to 3 s each on 4 vCPUs (AMD EPYC), summing to 46 s.", "Its runs, timed or not, include those on the perfect crystal, and any on an element, but not those behind its hull of competing phases."]}}